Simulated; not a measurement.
{"formula": "La4As2TeSe", "space_group": "P2/m", "property": "optical response and colour of a metal", "method": {"name": "r²SCAN+rVV10", "program": "dft", "known_error": "In our tests on 21 metals, its reflectance near 633 nm missed the measured one by 4 percentage points in the median, but by 19 to 28 in copper, TiN and AuAl₂, and in an earlier test by 38 in VN."}, "notes": ["The spectrum is that of independent particles, without local fields or spin–orbit coupling. The free electrons' damping isn't calculated, but taken as 0.1 eV. The transitions between bands are smeared by 0.1 eV, and their lifetimes, which would smooth peaks and dips, are left out.", "A reflectance is a flat surface's at normal incidence, and the colour is that of its mirror reflection in daylight. They and ε are means over polarisations. The film is free-standing and has that mean ε, and the sunlight is AM1.5G. The sphere is far smaller than the wavelength, and a value for a range is a mean over photon energy.", "r²SCAN+rVV10 misplaces the f levels of La, so the transitions from or to them are unreliable.", "The lowest plasmon is taken as the first energy at which ε₁ rises through zero with an ε₂ under 2, or under 5 if that zero is sharp. The strongest peak of energy loss can lie far higher."], "values": {"unscreened_plasma_energy_of_free_electrons_eV": 3.71, "least_unscreened_plasma_energy_over_polarisations_eV": 3.5, "polarisation_of_plasmon_and_onset": "none, as they are those of the mean ε", "lowest_plasmon_eV": 1.41, "interband_onset_eV": null, "width_of_clear_window_above_plasmon_eV": 0.44, "reflectance_percent": {"450 nm": 27, "550 nm": 27, "633 nm": 19, "650 nm": 18}, "permittivity_at_633_nm": {"ε1": 6.3, "ε2": 1.4}, "interband_ε2": {"0.5 eV": 9.0, "0.75 eV": 4.2, "1 eV": 1.7, "1.25 eV": 0.82, "1.5 eV": 0.57, "2 eV": 1.4, "3 eV": 5.0, "5 eV": 8.1}, "colour_CIELAB": {"L*": 58, "a*": -8, "b*": -3, "C*": 9}, "sunlight_absorbed_by_an_opaque_piece_percent": 61, "daylight_through_a_10_nm_film_percent": 63, "width_of_hyperbolic_range_eV": 0.0, "absorption_of_a_small_sphere_in_water_um2_per_um3": {"400 to 700 nm": 8.3, "700 to 1350 nm": 20}, "mean_interband_ε2_from_800_to_2500_nm": 2.7}, "structure": {"cell": {"a": 7.601, "b": 4.385, "c": 7.671, "beta": 109.22}, "sites": [["La", "2m", 0.2633, 0, 0.7698], ["La", "2n", 0.2514, 0.5, 0.2349], ["As", "1a", 0, 0, 0], ["As", "1e", 0.5, 0.5, 0], ["Te", "1f", 0, 0.5, 0.5], ["Se", "1g", 0.5, 0, 0.5]], "relaxed_in": "r²SCAN+rVV10", "starting_structure": "a calculated one from the Alexandria database"}, "ground_state": {"method": "r²SCAN+rVV10", "program": "dft", "energy_above_hull_meV_per_atom": 13, "magnetic_order": "none"}, "notes_on_the_results": {"notes": ["The free electrons' plasma energy is 3.71 eV (3.9 nearly perpendicular to the bc plane, 3.8 along b and 3.5 at 7° from c). With the transitions between bands, the lowest plasmon lies at 1.41 eV, where the mean ε₁ rises through zero and ε₂, with the free electrons' part, is 1.1.", "Up to 8 eV, the mean ε₂ of the transitions between bands has a local peak of 9.4 at 4.4 eV. It is already over 1 at 0.3 eV, the lowest energy that is looked at, so no onset is given. But it falls under 1 higher up. Counting only energies below 5 eV, it stays there longest from 1.17 eV, and that stretch ends at 1.85 eV. It stays under 1 from the plasmon up to 1.85 eV, which is a clear window of 0.44 eV.", "Between 0.5 and 5 eV, a small sphere of it in water absorbs with its most prominent peak at 1.23 eV, where its cross-section for each volume is 86 μm² per μm³ and ε is −3.5 + 1.3i for the polarisation that absorbs most. The sphere's plasmon needs ε₁ near −3.5 and a small ε₂.", "From 6.26 eV to 6.56 eV, ε₁ is negative for one polarisation and positive for another. But to count as hyperbolic it has to be larger in size than ε₂ in both, and no such range is 0.05 eV wide. Within that stretch it comes nearest at 6.48 eV, where ε is −0.80 + 8.6i along b and 0.85 + 8.7i nearly perpendicular to the ab plane."]}, "run_times": {"this_property": ["r²SCAN+rVV10 single point with independent-particle optics (8 atoms, 250 k-points, 168 bands, k·p interpolation between the k-points): 49 s on 16 vCPUs (AMD EPYC)."]}}